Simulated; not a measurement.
{"formula": "C24H18N10O10", "space_group": "P-1", "property": "spin–orbit splittings at the band edges", "method": {"name": "r²SCAN with spin–orbit coupling", "program": "dft", "known_error": "In our tests on 11 semiconductors with no atom heavier than tellurium, r²SCAN's split-off energies were typically 5% under the measured ones (in Carrier and Wei, arXiv:cond-mat/0403409), while its gaps are usually too narrow, and its spin splittings have had only one test against measurement (Sakano et al., arXiv:1205.3005)."}, "notes": ["The bands, and so the gap, were made self-consistent with spin–orbit coupling, with no atom moved.", "The crystal has an inversion, which with time reversal keeps every level twofold, so no band's spins are split.", "Coordinates of k are in the reciprocal axes of the conventional cell."], "caution": "The crystal's structure or ground state is in some doubt; see the notes after the results.", "structure": {"cell": {"a": 6.463, "b": 7.709, "c": 12.743, "alpha": 103.37, "beta": 98.48, "gamma": 97.39}, "sites": [["C", "2i", -0.0033, 0.0015, 0.2988], ["C", "2i", 0.0141, 0.5528, 0.744], ["C", "2i", 0.0605, 0.0507, 0.8141], ["C", "2i", 0.0523, 0.8455, 0.119], ["C", "2i", 0.0917, 0.4912, 0.3639], ["C", "2i", 0.1761, 0.9438, 0.3433], ["C", "2i", 0.2335, 0.7923, 0.1664], ["C", "2i", 0.263, 0.3243, 0.1923], ["C", "2i", 0.2968, 0.8418, 0.2802], ["C", "2i", 0.2956, 0.4508, 0.3844], ["C", "2i", 0.3611, 0.6776, 0.0989], ["C", "2i", 0.3822, 0.3636, 0.297], ["H", "2i", -0.0026, 0.8104, 0.0312], ["H", "2i", 0.02, 0.5596, 0.4299], ["H", "2i", 0.0955, 0.9189, 0.6508], ["H", "2i", 0.1715, 0.5196, 0.7633], ["H", "2i", 0.1359, 0.6259, 0.9559], ["H", "2i", 0.3257, 0.2563, 0.1225], ["H", "2i", 0.3532, 0.5142, 0.9468], ["H", "2i", 0.4382, 0.8015, 0.3177], ["H", "2i", 0.4628, 0.6741, 0.6887], ["O", "2i", 0.1936, 0.1328, 0.5144], ["O", "2i", 0.2758, 0.0177, 0.9662], ["O", "2i", 0.3217, 0.8841, 0.5046], ["O", "2i", 0.3548, 0.911, 0.8072], ["O", "2i", 0.4631, 0.345, 0.8572], ["N", "2i", 0.0685, 0.3656, 0.1711], ["N", "2i", 0.2357, 0.9907, 0.4628], ["N", "2i", 0.2449, 0.9896, 0.8664], ["N", "2i", 0.2747, 0.6001, 0.9943], ["N", "2i", 0.4018, 0.4978, 0.4949]], "relaxed_in": "r²SCAN+rVV10", "starting_structure": "a measured one from the Crystallography Open Database"}, "values": {"r²SCAN_gap_without_the_coupling_eV": 1.93, "r²SCAN_gap_with_the_coupling_eV": 1.93, "valence_top_at": "zone-boundary point k = (0.5, 0, −0.5)", "conduction_bottom_at": "zone-boundary point k = (0, 0.5, −0.5)", "valence_spin_splitting_meV": 0, "valence_spin_splitting_coefficient_α_eV_Å": 0, "conduction_spin_splitting_meV": 0, "conduction_spin_splitting_coefficient_α_eV_Å": 0}, "ground_state": {"method": "r²SCAN+rVV10", "program": "dft", "energy_above_hull_meV_per_atom": 435, "magnetic_order": "none"}, "notes_on_the_results": {"notes": ["Without the coupling, neither edge is a threefold level that lies clear of the other bands, so no split-off energy is given.", "The remaining notes are on the crystal's structure and ground state.", "Its volume ends 8% smaller than in the measured structure from which it began. The calculation leaves out thermal and zero-point expansion.", "In our tests on crystals of molecules, so narrow a gap in r²SCAN+rVV10 was typically 25 to 40% narrower than HSE06's, which may itself be too narrow."]}, "run_times": {"this_property": ["r²SCAN single point, 2 runs (62 atoms): 23 s (24 k-points) and 33 s (80 k-points) on 16 vCPUs (Intel Xeon).", "r²SCAN single point with band energies, 3 runs (62 atoms, 24 k-points): from 22 s to 38 s (both of those: bands at 30 k-points) on 16 vCPUs (Intel Xeon), summing to 97 s.", "r²SCAN+SOC single point with band energies (62 atoms, 24 k-points, with a search for the band edges over many further k-points): 54 s on 16 vCPUs (Intel Xeon).", "Together these used 55 vCPU-minutes."]}}